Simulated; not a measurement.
{"formula": "KTbP4O12", "space_group": "P2_1", "property": "relaxed structure and formation energy", "method": {"name": "r²SCAN", "program": "our DFT code", "known_error": "On compounds of trivalent lanthanides with 4f in the core in our tests, it missed measured volumes by 1.5% and five formation enthalpies by 0.1 eV per atom on average. Its competing phases and elements may have used any of our builds. Put on one zero, their energies agreed within 0.13 meV per atom in nine of ten, but about one magnetic run in fifty ended in another state."}, "notes": ["A learned potential took the relaxation's first steps, and DFT finished it. No distortion of lower symmetry was looked for, except any that an order of spins or orbitals brings, so the crystal may be unstable against one.", "The hull is built from a list of measured and predicted phases of these elements, in the same method. Most of those were relaxed by a learned potential and then loosely by DFT, which in a few left the potential's cell as it was.", "A label such as P1 counts that element's sites, in the structure's order.", "The formation energy is relative to bcc K, hcp Tb (taken without spin, though weak 5d moments would lower that metal by about 20 meV per atom in r²SCAN with 4f frozen), black P (measured enthalpies usually start from red P or else from white P, which lies higher) and O₂ molecules.", "Our list of phases has no other structure of this formula, so none was compared.", "Tb is calculated as trivalent, with its 4f electrons held in the core, so their moment and levels are left out. Its PAW file is pslibrary's, regenerated with an added f projector that was set by agreement with VASP.", "Holding 4f in the core leaves false steps in formation energy from one lanthanide to the next. In our tests against measurement, and relative to La₂O₃, the sesquioxides in plain r²SCAN are bound too weakly by 0.4 eV for each Pr, 0.25 for Nd and 0.1 for Sm, and too strongly by up to 0.1 for Tb to Er and 0.2 for Tm. Gd's and Lu's, with 4f in the valence, are 0.15 and 0.2 too weak on that scale. The steps are smaller in alloys. The energy above the hull mostly cancels these steps. A frozen 4f shell overstates the lanthanides' contraction. In our r²SCAN tests against measured cells, insulators' volumes were typically 2% too large with Pr or Nd and 1 to 2% too small with Dy to Tm, against 0.5% too large with Y, La or Lu. Tb's filled 4f level can really lie above the anions' bands, and narrow the gap greatly. Tb₂O₃'s measured optical gap is 3.8 eV (quoted by Gillen et al., arXiv:1208.0503), while in our test HSE06 gave 5.1 with Tb's 4f shell frozen.", "The gap in r²SCAN is usually too narrow, unless a real 4f level lies inside it."], "structure": {"cell": {"a": 7.245, "b": 8.323, "c": 7.88, "beta": 91.68}, "sites": [["K", "2a", 0.2326, -0.0015, 0.2802], ["Tb", "2a", 0.2631, 0.3131, 0.757], ["P", "2a", 0.0637, 0.9377, 0.9044], ["P", "2a", 0.1158, 0.5656, 0.4006], ["P", "2a", 0.4009, 0.7304, 0.9022], ["P", "2a", 0.4978, 0.4637, 0.3803], ["O", "2a", 0.0264, 0.7205, 0.3529], ["O", "2a", 0.0363, 0.4254, 0.279], ["O", "2a", 0.074, 0.4097, 0.962], ["O", "2a", 0.1106, 0.509, 0.5791], ["O", "2a", 0.1805, 0.0835, 0.9274], ["O", "2a", 0.1886, 0.7804, 0.8895], ["O", "2a", 0.3243, 0.577, 0.3423], ["O", "2a", 0.3334, 0.0659, 0.615], ["O", "2a", 0.4136, 0.5678, 0.8261], ["O", "2a", 0.4655, 0.363, 0.533], ["O", "2a", 0.4739, 0.7594, 0.0782], ["O", "2a", 0.4903, 0.3551, 0.214]], "relaxed_in": "r²SCAN", "before_relaxation": {"source": "a calculated one from the Materials Project", "space_group": "P2_1", "cell": {"a": 7.356, "b": 8.45, "c": 7.976, "beta": 91.5}, "sites": [["K", "2a", 0.2328, 0, 0.2832], ["Tb", "2a", 0.2618, 0.312, 0.7579], ["P", "2a", 0.0661, 0.9378, 0.9079], ["P", "2a", 0.1134, 0.5604, 0.3974], ["P", "2a", 0.4023, 0.7306, 0.9008], ["P", "2a", 0.4952, 0.4637, 0.3817], ["O", "2a", 0.024, 0.7146, 0.3532], ["O", "2a", 0.0352, 0.4225, 0.2737], ["O", "2a", 0.0681, 0.408, 0.9571], ["O", "2a", 0.1083, 0.501, 0.574], ["O", "2a", 0.1791, 0.0845, 0.9281], ["O", "2a", 0.1922, 0.783, 0.8926], ["O", "2a", 0.3209, 0.5733, 0.339], ["O", "2a", 0.3398, 0.0682, 0.6171], ["O", "2a", 0.4091, 0.5677, 0.8282], ["O", "2a", 0.4649, 0.3679, 0.5372], ["O", "2a", 0.4805, 0.7617, 0.0735], ["O", "2a", 0.4902, 0.3499, 0.2209]]}}, "values": {"formation_energy_eV_per_atom": -2.668, "energy_above_hull_meV_per_atom": 0, "band_gap_eV": 6.24, "gap_is_direct": false, "least_direct_gap_eV": 6.27, "density_g_per_cm3": 3.59, "volume_Å3_per_atom": 13.19, "magnetic_order_without_4f_moments": "none", "dimensions_of_bonding": 3, "is_polar": true, "nearest_neighbours_Å": {"P–O": 1.48, "Tb–O": 2.29, "K–O": 2.75}, "neighbours": {"K": "11 O (8 at 2.75 to 3.12 and 3 at 3.55 to 3.60 Å) [1 more O at 3.83 Å]", "Tb": "8 O at 2.29 to 2.44 Å", "P1, P2, P3 and P4": "4 O at 1.48 to 1.61 Å", "O1, O3, O4, O5, O8, O9 and O10": "1 P at 1.48 to 1.49 Å, 1 Tb at 2.29 to 2.44 Å and 1 K at 2.75 to 2.98 Å", "O2, O6 and O7": "2 P at 1.59 to 1.61 Å (130 to 139° apart)", "O11": "1 P at 1.49 Å, 1 Tb at 2.32 Å and 1 K at 3.12 Å", "O12": "2 P at 1.59 and 1.61 Å (146° apart) and 1 K at 3.55 Å"}, "shortest_distances_of_other_pairs_Å": {"K–P": 3.21, "K–Tb": 3.91}, "lowest_mixture_of_other_formulas": [{"formula": "TbP3O9", "space_group": "C222_1", "share_of_atoms": 0.722, "formation_energy_eV_per_atom": -2.731, "structure_is_by_analogy": true}, {"formula": "KPO3", "space_group": "P2_1/c", "share_of_atoms": 0.278, "formation_energy_eV_per_atom": -2.45, "structure_is_from": "the Materials Project"}], "energy_above_that_mixture_meV_per_atom": -15}, "notes_on_the_results": {"notes": ["Through its 8 O, Tb shares corners with 8 P. Through its 4 O, each P shares corners with 2 Tb and 2 P (P–O–P 130 to 146°). That count leaves out K.", "The relaxed crystal is itself among the listed phases, one from the Materials Project, and the Materials Project or the COD lists a sample in its space group.", "No moments survive from a start with parallel spins.", "The band gap is indirect, from the zone-boundary point k = (0.5, 0, −0.5) to Γ. The least direct gap lies at Γ. Here k is in the reciprocal axes of the conventional cell."]}, "run_times": {"relaxation_and_ground_state": ["The learned potential PET-OMat, first guess at the structure, which DFT may not use (36 atoms): 10 s on 4 vCPUs (Intel Xeon).", "Our DFT code, r²SCAN single point, 2 runs (36 atoms): 22 s (24 k-points, spin-polarised) and 33 s (90 k-points) on 16 vCPUs (AMD EPYC).", "Our DFT code, r²SCAN relaxation (36 atoms, 24 k-points, 8 steps): 28 s on 16 vCPUs (AMD EPYC).", "Our DFT code, r²SCAN single point with band energies, 2 runs (36 atoms, 24 k-points): 17 s (bands at 10 k-points) and 43 s (bands at 65 k-points) on 16 vCPUs (AMD EPYC).", "Together these used 39 vCPU-minutes."]}}